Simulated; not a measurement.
{"molecule": "La(NH2)(OEt)2", "what": "The cross section and rate for the ionisation of amidodiethoxolanthanum by electrons, with its polarisability, in the gas", "formula": "C4H12LaNO2", "ligands": {"NH2": "amido", "OEt": "ethoxo"}, "about": "Each species is calculated as one molecule in vacuum, in its lowest form found. Molecules are chosen to fill series, and some have never been made.", "series": ["The ions of M(NH2)(OEt)2, in the gas", "The ions of La(OEt)2X, in the gas", "The ions of La(NH2)X2, in the gas", "The ions of La(NH2)₃₋ₙ(OEt)ₙ, in the gas"], "method": {"structure": "The lowest form found of the neutral, a singlet, from starts that the learned potential OrbMol-v2 proposed. It was relaxed in ωB97X-D3(BJ), in PySCF.", "cross_section": "The binary-encounter-Bethe (BEB) model of Kim and Rudd (Phys. Rev. A 50, 3954), a formula with no fitted constant, on the binding and kinetic energies of Hartree–Fock orbitals from PySCF 2.15.1. Those are in def2-TZVP. The level with the largest share (100%) of the orbital that ωB97X-D3(BJ)'s ion lacks is moved to ωB97M-V's vertical ionisation energy, as is any that lies above that, and the others keep Hartree–Fock's energies, which are often too deep. The rates depend strongly on those levels, so they're rougher than the peak. It's the total over all the ions that a collision gives, but leaves out excitation followed by autoionisation. Orbitals of like energies are listed together. Atoms beyond Ne have that basis uncontracted, and SBKJC core potentials, after Huo and Kim (Chem. Phys. Lett. 319, 576). Ionisation from those cores is left out.", "on_G₀W₀'s_levels": "The same sum, on ωB97X-D3(BJ)'s orbitals in that basis, with their binding energies from PySCF's G₀W₀ (density-fitted, by analytic continuation), and with no level moved. Each estimates a band of the photoelectron spectrum, without spin–orbit coupling, though beyond about 20 eV a real band often breaks up into satellites. Levels that DFT puts deeper than 40 eV only keep DFT's energies, and are marked so. A level's make-up is Löwdin's, in the free atoms' orbitals.", "dipole_and_polarisability": "ωB97M-V without its VV10 term, in PySCF, with all electrons in x2c-TZVPPall and diffuse functions. The polarisability is the electronic part alone, from the dipole in small static fields."}, "checks_against_measurements": ["On 1 measured peak cross section of a transition metal's compound, BEB on Hartree–Fock's levels is off by 0.30 Å² (2.0%), but that is too few to judge. BEB on G₀W₀'s levels is off by 9.7%.", "The rates, and the cross sections away from the peak, aren't checked.", "On 23 measured first photoelectron bands of transition metals' compounds (mostly closed shells), G₀W₀ is off by a mean of 0.25 eV (2.6%) and at most 0.7 eV, which passes the limit of 5% that was set beforehand. Their deeper levels aren't checked.", "On 16 measured polarisabilities (of hydrides, halides, three metallocenes and OsO4), ωB97M-V is off by a mean of 0.31 Å³ (3.6%), which passes the limit of 6% that was set beforehand, as do its trends. It had no case like this one, so this counts as unchecked."], "vertical_ionisation_energy_eV": {"ωB97M-V": 8.39, "PBE0-D3(BJ)": 8.07, "r²SCAN-D4": 7.73, "B2GP-PLYP-D3(BJ)": 8.32, "CCSD(T)": 8.39}, "Hartree–Fock_orbitals_[binding_eV,kinetic_eV,electrons]": [[9.4, 36.8, 2, "moved to the ionisation energy"], [10.5, 50.4, 2], [10.8, 50.6, 6], [12.4, 40.1, 2], [13.5, 38.2, 2], [13.7, 33.1, 6], [14.7, 43.4, 4], [15.9, 35.2, 4], [16.3, 38.6, 2], [16.7, 28.0, 4], [21.6, 39.0, 4], [25.9, 36.4, 4], [26.7, 35.4, 2], [27.4, 27.2, 2], [27.9, 30.6, 2], [29.4, 40.5, 2], [34.9, 66.5, 4], [47.9, 17.1, 2], [305.5, 436.0, 8], [421.3, 602.0, 2], [557.5, 794.4, 4]], "BEB_cross_section_Å²": {"10 eV": 0.3, "12 eV": 1.07, "15 eV": 3.05, "20 eV": 7.57, "30 eV": 14.2, "50 eV": 20.3, "70 eV": 21.9, "100 eV": 21.6, "200 eV": 17.5, "500 eV": 10.4, "1000 eV": 6.32}, "its_peak": {"eV": 79, "Å²": 22.0}, "BEB_rate_coefficient_for_Maxwellian_electrons_m³_per_s": {"kT = 2 eV": {"value": 6e-16, "with_the_methods'_highest_and_lowest_ionisation_energies": [6e-16, 7.9e-16]}, "kT = 3 eV": {"value": 4.5e-15, "with_the_methods'_highest_and_lowest_ionisation_energies": [4.5e-15, 5.2e-15]}, "kT = 5 eV": {"value": 2.8e-14, "with_the_methods'_highest_and_lowest_ionisation_energies": [2.8e-14, 3e-14]}, "kT = 10 eV": {"value": 1.5e-13, "with_the_methods'_highest_and_lowest_ionisation_energies": [1.5e-13, 1.5e-13]}}, "on_G₀W₀'s_levels": {"G₀W₀_levels_[binding_eV,kinetic_eV,electrons,make-up]": [[8.5, 38.5, 2, "85% N 2p"], [9.4, 53.3, 4, "66% O 2p"], [9.6, 52.4, 4, "66% O 2p"], [11.2, 41.2, 2, "61% N 2p"], [12.7, 38.6, 2, "41% C 2p, 32% H 1s"], [12.9, 33.6, 6, "46% C 2p, 35% H 1s"], [13.5, 43.1, 4, "53% C 2p, 30% O 2p"], [14.6, 35.3, 2, "31% C 2p, 27% N 2p"], [14.8, 36.1, 2, "35% N 2p, 26% H 1s"], [15.0, 39.1, 2, "41% C 2p, 31% O 2p"], [15.5, 27.3, 4, "59% C 2p, 25% H 1s"], [19.4, 40.4, 4, "31% H 1s, 29% C 2s"], [23.0, 41.1, 4, "42% C 2s, 25% H 1s"], [23.8, 43.1, 2, "35% N 2s, 25% La 5p"], [25.0, 30.6, 2, "65% La 5p"], [25.1, 25.5, 2, "94% La 5p"], [25.7, 32.5, 2, "59% La 5p, 24% N 2s"], [29.4, 64.3, 4, "60% O 2s"], [43.2, 17.3, 2, "97% La 5s", "DFT's"], [279.6, 435.6, 8, "99% C 1s", "DFT's"], [390.1, 601.4, 2, "100% N 1s", "DFT's"], [521.3, 793.8, 4, "100% O 1s", "DFT's"]], "BEB_cross_section_Å²": {"10 eV": 0.491, "12 eV": 1.8, "15 eV": 4.53, "20 eV": 9.89, "30 eV": 17.4, "50 eV": 23.8, "70 eV": 25.3, "100 eV": 24.7, "200 eV": 19.7, "500 eV": 11.6, "1000 eV": 7.05}, "its_peak": {"eV": 75, "Å²": 25.3}, "BEB_rate_coefficient_for_Maxwellian_electrons_m³_per_s": {"kT = 2 eV": 9.2e-16, "kT = 3 eV": 6.4e-15, "kT = 5 eV": 3.7e-14, "kT = 10 eV": 1.8e-13}, "agreement": "Its first level, at 8.49 eV, is 1% above ωB97M-V's vertical ionisation energy. Its peak is 15% above that on Hartree–Fock's levels, and its rate at kT = 3 eV is 44% above theirs."}, "in_ωB97M-V": {"dipole_moment_D": 2.14, "mean_polarisability_Å³": 17.4}, "atoms_in_ωB97X-D3(BJ)_Å": "La 0.000 0.000 0.000; N -2.190 0.070 -0.751; H -2.548 0.602 -1.538; H -3.006 -0.319 -0.289; C 2.461 3.423 0.135; C 2.106 2.652 -1.133; O 1.282 1.557 -0.860; H 1.548 3.803 0.623; H 2.984 2.769 0.851; H 3.114 4.283 -0.088; H 1.607 3.335 -1.850; H 3.038 2.311 -1.626; C 0.569 0.663 4.124; C 0.386 -0.707 3.478; O 0.200 -0.607 2.097; H 0.719 0.577 5.213; H -0.319 1.292 3.947; H 1.445 1.178 3.695; H -0.480 -1.219 3.944; H 1.273 -1.335 3.698", "run_times": ["ωB97X-D3(BJ) relaxations of a neutral species, with its vibrations, and its single points in four functionals and with spin–orbit coupling, and its ions at that structure, its Hartree–Fock orbitals and its dipole in small fields, in PySCF (20 atoms): 1,947 s on 8 vCPUs (AMD EPYC).", "ωB97X-D3(BJ) single points of a neutral and its cation, with the neutral's Hartree–Fock orbitals and G0W0 levels, in PySCF (20 atoms): 160 s on 8 vCPUs (Intel Xeon)."]}